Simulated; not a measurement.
{"formula": "Y2Co2IrB6", "space_group": "Cmmm", "property": "plasma frequency and Fermi velocity", "method": {"name": "r²SCAN", "program": "The DFT code and BoltzTraP2 26.3.1", "known_error": "In our tests on 28 metals, its plasma frequencies missed the measured ones by 13% in the median and were mostly too high, most of all in the magnets Fe and FeSn, at 1.7 and 2.6 times the measured."}, "notes": ["BoltzTraP2 interpolated the bands from 1862 irreducible k-points. The sums over the Fermi surface are at 300 K, without spin–orbit coupling. The plasma frequency is Drude's, unscreened. All electrons are taken to have one mean free path λ, which isn't calculated. Correlations that make electrons heavier are left out.", "The remaining notes are on the crystal's structure and ground state.", "r²SCAN puts the magnetic metals Cr, Fe and Co too low in energy beside many of their compounds, so one that has been made can seem unstable, most of all where that element is among its competing phases."], "structure": {"cell": {"a": 7.931, "b": 8.553, "c": 3.505}, "sites": [["Y", "4i", 0, 0.2222, 0], ["Co", "4g", 0.2667, 0, 0], ["Ir", "2c", 0.5, 0, 0.5], ["B", "4h", 0.1092, 0, 0.5], ["B", "8q", 0.237, 0.3534, 0.5]], "relaxed_in": "r²SCAN", "starting_structure": "a calculated one, made by putting other elements into a structure from the Materials Project or the Crystallography Open Database and relaxing it with the learned potential PET-OMat"}, "values": {"plasma_frequency_eV": 2.7, "rms_fermi_velocity_1e5_m_per_s": 2.77, "resistivity_times_mean_free_path_1e-16_ohm_m2": 20.6, "lowest_plasma_frequency_eV": 2.19, "highest_plasma_frequency_eV": 3.13, "resistivity_times_mean_free_path_along_best_axis_1e-16_ohm_m2": 16.3, "resistivity_times_mean_free_path_along_worst_axis_1e-16_ohm_m2": 29.8}, "ground_state": {"method": "r²SCAN", "program": "dft", "energy_above_hull_meV_per_atom": 31, "magnetic_order": "none"}, "notes_on_the_results": {"notes": ["The plasma frequency is 3.13 eV along c, 2.69 along b and 2.19 along a, with a root mean square of 2.70. On their own k-mesh, these sums have 0.39 states per eV and atom at the Fermi level.", "The resistivity times λ is 16.3 × 10⁻¹⁶ Ω m² along c, 19.8 along b and 29.8 along a, with a harmonic mean of 20.6."]}, "run_times": {"this_property": ["r²SCAN single point with band energies, 8 runs (11 atoms, 350 k-points): from 9 s (bands at 118 k-points) to 14 s (bands at 931 k-points) on 16 vCPUs (AMD EPYC), summing to 97 s.", "BoltzTraP2, band interpolation and Boltzmann transport, 4 runs (11 atoms, 5 bands): from 3 s (118 irreducible k-points) to 18 s (1,862 irreducible k-points) on 4 vCPUs (AMD EPYC), summing to 31 s.", "Together these used 28 vCPU-minutes."]}}